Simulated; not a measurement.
{"formula": "GdSiTe3", "space_group": "R-3", "property": "electric field gradients and quadrupole couplings", "method": {"name": "r²SCAN+rVV10", "program": "dft", "known_error": "In our tests on 74 crystals, none a known magnet or with a U, 83 quadrupole couplings lay typically 10% from the measured ones, but small ones can be far off, and in four salts with nearly degenerate d orbitals Fe's Mössbauer splittings were mostly 1.6 to 3 times too large."}, "notes": ["The gradients are for atoms at rest. Vzz is the tensor's principal value of largest size. A coupling is the size of eQVzz/h, for the isotope's tabulated quadrupole moment Q (Stone, IAEA, INDC(NDS)-0833, 2021).", "Spin–orbit coupling is left out, which can move the gradients at and beside Gd and Te. In our tests it moved some heavy elements' by next to nothing, and Bi's in Bi₂Se₃ by over half.", "The gradient at Gd is less sure than the known error says: in our tests on three metals, Gd's was 0.4 to 1.6 times the measured one.", "The gradients are those of the magnetic state, whose order, uneven filling of the orbitals or slight distortion can give a site a gradient or an asymmetry that the structure's symmetry forbids. Where it makes a site's atoms differ, the largest is given. An NQR line leaves out the hyperfine field of that order, which would split it.", "The remaining notes are on the crystal's structure and ground state.", "Without spin–orbit coupling, a narrow gap in r²SCAN+rVV10 of a compound of Sb, Te, Hg or Tl can be too wide as well as too narrow.", "With spin–orbit coupling a gap in r²SCAN+rVV10 is usually too narrow, so it needn't be nearer the real one than the gap without.", "r²SCAN+rVV10 can choose the wrong magnetic order, or give one to a crystal that really has none."], "caution": "The crystal's structure or ground state is in some doubt; see the notes after the results.", "structure": {"cell": {"a": 7.305, "c": 21.78}, "sites": [["Gd", "6c", 0, 0, 0.1675], ["Si", "6c", 0, 0, 0.447], ["Te", "18f", 0.0028, 0.3294, 0.5891]], "relaxed_in": "r²SCAN+rVV10", "starting_structure": "a guess, made by putting other elements into another crystal's structure, and relaxing or resizing it with learned potentials"}, "values": {"sites": {"Gd": {"Vzz_1e21_V_per_m2": -3.09, "asymmetry": 0.01, "Vzz_axis": "along c", "isotope": "155Gd", "quadrupole_coupling_size_MHz": 94.9, "highest_NQR_line_MHz": 47.5}, "Si": {"Vzz_1e21_V_per_m2": -2.88, "asymmetry": 0.0}, "Te": {"Vzz_1e21_V_per_m2": 41.6, "asymmetry": 0.08}}}, "ground_state": {"method": "r²SCAN+rVV10", "program": "dft", "energy_above_hull_meV_per_atom": 2, "magnetic_order": "antiferromagnetic"}, "notes_on_the_results": {"notes": ["The remaining notes are on the crystal's structure and ground state.", "The ground state's band edges weren't searched for again with spin–orbit coupling, so its gap with that may be too wide."]}, "run_times": {"this_property": ["r²SCAN+rVV10 single point with electric field gradients (20 atoms, 64 k-points, spin-polarised): 2.7 min on 16 vCPUs (Intel Xeon)."]}}